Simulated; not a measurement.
{"molecule": "LaBr2(NH2)", "what": "How amidodibromolanthanum ionises, takes up an electron and breaks into ions, in the gas", "formula": "H2Br2LaN", "ligands": {"NH2": "amido"}, "about": "Each species is calculated as one molecule in vacuum, in its lowest form found. Molecules are chosen to fill series, and some have never been made.", "series": ["The ions of MBr2(NH2), in the gas", "The ions of La(NH2)X2, in the gas", "The ions of LaBr₃₋ₙ(NH2)ₙ, in the gas", "Ions by the loss of Br from MBr2(NH2), in the gas", "Ions by the loss of X from La(NH2)X2, in the gas", "Ions by the loss of NH2 from MBr2(NH2), in the gas", "Ions by the loss of NH2 from La(NH2)X2, in the gas"], "method": {"program": "PySCF 2.15.1, with density fitting. Our own code converges most of its orbitals, by direct minimisation, moves the atoms, and does some of its sums in a faster order.", "structures": "Relaxed in ωB97X-D3(BJ) and def2-TZVP (def2-SVP on C and H past 12 atoms), with core potentials beyond Kr, and with diffuse s and p functions for an anion. Differences of its forces gave the harmonic vibrations. Hirshfeld's charges and spins rest on spherical, spin-restricted Hartree–Fock atoms in their ground configurations, with fractional fillings.", "search": "A neutral's shapes, conformers and spins were searched with the learned potential OrbMol-v2, and then with DFT. Each ion was relaxed in its likely spins, first in def2-SVP, from the neutral's structure, from forms that the potential proposed and, with up to 8 atoms, from stretched and bent ones. It's the lowest form that any start reached, even if its bonds changed. Other isomers weren't searched for, and may lie lower.", "energies": "Differences of single points on those structures, with all electrons and scalar relativity (X2C), in x2c-TZVPPall with diffuse s, p and d functions (on H, x2c-TZVPall with a diffuse s). Each electronic state is the lowest found in ωB97X-D3(BJ), and the other methods start from it. Open shells are unrestricted, and so is a singlet where that was found to lower it. The main method is ωB97M-V, whose VV10 term is added after convergence, and B2GP-PLYP is a double hybrid. Each species has the spin that is lowest in ωB97M-V, unless all three other functionals put another lower. PBE0, and r²SCAN more so, tend to spread a hole or an extra electron too widely, which makes such ions too stable. An anion counts only if it holds its electron, in ωB97M-V and at its own structure, since the energy of one that doesn't depends on the basis.", "CCSD(T)": "On BHandHLYP's determinant of the same state, in x2c-QZVPPall with diffuse s to f functions (on H, x2c-TZVPPall with diffuse s and p). The empty orbitals are cut to the natural ones with fillings over about 10⁻⁴, and MP2 adds the rest. The valence is correlated, with the outer core of groups 1 to 12 and the filled d shell of groups 13 and 14. It isn't extrapolated to a complete basis.", "shared_terms": "Every method's value includes the same spin–orbit shift, from two-component X2C with Boettger's screening, in a split-valence basis, with 30% exact and 70% non-collinear Slater exchange, whose spin part is scaled where a transition metal's spin would otherwise change. In tests that scaling itself lowered a state by up to 0.14 eV (2% of an ionisation energy), and which states had it isn't recorded. The shift can also miss much of a degenerate level's lowering, which matters most in small radicals of heavy metals. Adiabatic values and thresholds are for 0 K, with the same unscaled zero-point energies. Vertical ones have none. An affinity is positive where the anion lies below the neutral.", "neutrals_whose_search_was_refined_in_PBE0-D3(BJ)_in_dft": ["LaBr2(NH2)", "LaBr2", "NH2"]}, "checks_against_measurements": ["On 24 measured vertical ionisation energies of transition metals' compounds (d⁰ and d¹⁰ halides and oxides, metallocenes and two carbonyls), ωB97M-V is off by a mean of 0.22 eV (2.3%), which passes the limit of 5% that was set beforehand, as do its trends. It had no case like this one, so this counts as unchecked.", "On 23 measured adiabatic ionisation energies of transition metals' compounds (small oxides, carbonyls, Cp compounds and three monofluorides), ωB97M-V is off by a mean of 0.22 eV (2.9%), which passes the limit of 5% that was set beforehand, as do its trends. It had no case like this one, so this counts as unchecked.", "On 36 measured adiabatic electron affinities of transition metals' compounds (mostly oxides and carbonyls, with only two halides), ωB97M-V is off by a mean of 0.20 eV (9.8%), which passes the limit of 12% that was set beforehand, as do its trends. It had no case like this one, so this counts as unchecked.", "On 14 measured vertical detachment energies (two thirds of them of metal halides' closed-shell anions), ωB97M-V is off by a mean of 0.13 eV (2.7%), but that is too few to judge. It gave no value for 1 more. Its mean signed error is -2.0%, and its largest is 0.22 eV. Its differences between related molecules are 17% off, and 5 of the 5 that are clearly not zero have the right sign. The other methods' mean errors are PBE0-D3(BJ) 11.1% on 14, r²SCAN-D4 15.0% on 14, B2GP-PLYP-D3(BJ) 5.4% on 14, CCSD(T) 1.2% on 14.", "On 16 measured thresholds of dissociative ionisation (of halomethanes, three hydrides and three carbonyls), ωB97M-V is off by a mean of 0.25 eV (2.1%), which passes the limit of 3% that was set beforehand, as do its trends. It had no case like this one, so this counts as unchecked.", "Vertical affinities and the other thresholds have no check of their own."], "check_of_the_search": "120 of these molecules, of up to 25 atoms, were drawn at random and calculated again from other starts, with twice the search. Of 63 main-group ones, 59 kept their ionisation energies and adiabatic affinity within 0.05 eV (about 0.5% of an ionisation energy), and in 1 a value changed by over 0.2 eV or only one search found the ion. Of 57 with a transition metal, 54 kept their ionisation energies and adiabatic affinity within 0.05 eV (about 0.5% of an ionisation energy), and in none a value changed by over 0.2 eV or only one search found the ion.", "check_in_a_second_code": "Psi4 1.11 repeated ωB97M-V's single points for 56 small molecules drawn at random, from its own first guess and with no search for the electronic state. Of 99 adiabatic ionisation energies and affinities, 88 agree within 0.02 eV (about 0.2% of an ionisation energy, or 1% of an affinity), and 9 differ by over 0.1 eV. In 8 of those Psi4's total energies are the higher, as they would be if it stopped in a higher state. The median difference is 0.3 meV. ", "ionisation": {"vertical_ionisation_energy": {"eV": {"ωB97M-V": 9.65, "PBE0-D3(BJ)": 9.32, "r²SCAN-D4": 9.07, "B2GP-PLYP-D3(BJ)": 9.59, "CCSD(T)": 9.66}, "agreement": "They agree on its sign, and span 0.59 eV (6% of ωB97M-V's).", "of_which_eV": {"spin–orbit": -0.03}}, "adiabatic_ionisation_energy": {"eV": {"ωB97M-V": 8.7, "PBE0-D3(BJ)": 8.5, "r²SCAN-D4": 8.38, "B2GP-PLYP-D3(BJ)": 8.65, "CCSD(T)": 8.73}, "agreement": "They agree on its sign, and span 0.35 eV (4% of ωB97M-V's).", "of_which_eV": {"zero-point": 0.0, "spin–orbit": -0.01}}, "the_ion's_relaxation_from_the_neutral's_structure_in_ωB97M-V_eV": -0.97, "the_orbital_that_is_emptied_in_ωB97M-V": {"percent_on": {"N 2p": 86, "La 5d": 9}, "rms_radius_Å": 1.3, "without_that_electron_it_is_a": "doublet"}}, "attachment": {"vertical_electron_affinity": {"eV": {"ωB97M-V": 0.86, "PBE0-D3(BJ)": 1.0, "r²SCAN-D4": 1.03, "B2GP-PLYP-D3(BJ)": 0.98, "CCSD(T)": 1.03}, "agreement": "They agree on its sign, and span 0.17 eV (20% of ωB97M-V's).", "of_which_eV": {"spin–orbit": 0.0}}, "adiabatic_electron_affinity": {"eV": {"ωB97M-V": 0.97, "PBE0-D3(BJ)": 1.08, "r²SCAN-D4": 1.1, "B2GP-PLYP-D3(BJ)": 1.08, "CCSD(T)": 1.14}, "agreement": "They agree on its sign, and span 0.17 eV (18% of ωB97M-V's).", "of_which_eV": {"zero-point": 0.03, "spin–orbit": 0.0}}, "anion's_vertical_detachment_energy": {"eV": {"ωB97M-V": 1.06, "PBE0-D3(BJ)": 1.19, "r²SCAN-D4": 1.18, "B2GP-PLYP-D3(BJ)": 1.16, "CCSD(T)": 1.22}, "agreement": "They agree on its sign, and span 0.16 eV (15% of ωB97M-V's).", "of_which_eV": {"spin–orbit": 0.0}}, "the_ion's_relaxation_from_the_neutral's_structure_in_ωB97M-V_eV": -0.08, "the_extra_electron's_orbital_in_the_relaxed_anion_in_ωB97M-V": {"percent_on": {"La 6s": 45, "La 5d": 37, "beyond the free atoms' filled and partly filled shells": 16}, "rms_radius_Å": 2.5, "without_that_electron_it_is_a": "singlet"}}, "breaking": {"a_threshold_is": "The least energy that an electron has to bring, for two parts at rest in their lowest forms. An ion can appear later than that, since no barrier or rate of breaking is calculated, and attachment happens only at the molecule's resonances, which aren't calculated either. A negative threshold means that the step gives out energy. To break a bond into neutrals or an ion pair, an electron usually has to excite the molecule first, which can take several eV more than the energy given. Only the breaks that are listed were calculated, and another, such as one within a ligand or the loss of H2 or HX, may need less.", "breaks": [{"parts": [{"species": "LaBr(NH2)", "name": "amidobromolanthanum", "spins": {"LaBr(NH2)": "doublet", "LaBr(NH2)⁺": "singlet", "LaBr(NH2)⁻": "singlet"}, "in_ωB97M-V_eV": {"adiabatic ionisation energy": 5.3, "adiabatic electron affinity": 0.99}}, {"species": "Br", "name": "bromine atom", "spins": {"Br": "doublet", "Br⁺": "triplet", "Br⁻": "singlet"}, "in_ωB97M-V_eV": {"adiabatic ionisation energy": 11.71, "adiabatic electron affinity": 3.23}}], "thresholds": [{"bond dissociation energy at 0 K": "LaBr2(NH2) → LaBr(NH2) + Br", "eV": {"ωB97M-V": 4.78, "PBE0-D3(BJ)": 4.72, "r²SCAN-D4": 4.77, "B2GP-PLYP-D3(BJ)": 4.75, "CCSD(T)": 4.72}, "agreement": "They agree on its sign, and span 0.06 eV (1% of ωB97M-V's).", "of_which_eV": {"zero-point": -0.03, "spin–orbit": -0.15}}, {"dissociative ionisation": "e⁻ + LaBr2(NH2) → LaBr(NH2)⁺ + Br + 2 e⁻", "eV": {"ωB97M-V": 10.08, "PBE0-D3(BJ)": 10.09, "r²SCAN-D4": 10.11, "B2GP-PLYP-D3(BJ)": 10.14, "CCSD(T)": 10.12}, "agreement": "They agree on its sign, and span 0.06 eV (1% of ωB97M-V's).", "of_which_eV": {"zero-point": 0.0, "spin–orbit": -0.16}, "dissociation_energy_of_LaBr2(NH2)⁺_into_these_in_ωB97M-V_eV": 1.39}, {"dissociative ionisation": "e⁻ + LaBr2(NH2) → LaBr(NH2) + Br⁺ + 2 e⁻", "eV": {"ωB97M-V": 16.49, "PBE0-D3(BJ)": 16.47, "r²SCAN-D4": 16.58, "B2GP-PLYP-D3(BJ)": 16.42, "CCSD(T)": 16.39}, "agreement": "They agree on its sign, and span 0.19 eV (1% of ωB97M-V's).", "of_which_eV": {"zero-point": -0.03, "spin–orbit": -0.2}, "dissociation_energy_of_LaBr2(NH2)⁺_into_these_in_ωB97M-V_eV": 7.8}, {"dissociative attachment": "e⁻ + LaBr2(NH2) → LaBr(NH2)⁻ + Br", "eV": {"ωB97M-V": 3.79, "PBE0-D3(BJ)": 3.84, "r²SCAN-D4": 4.04, "B2GP-PLYP-D3(BJ)": 3.76, "CCSD(T)": 3.54}, "agreement": "They agree on its sign, and span 0.50 eV (13% of ωB97M-V's).", "of_which_eV": {"zero-point": -0.05, "spin–orbit": -0.17}, "dissociation_energy_of_LaBr2(NH2)⁻_into_these_in_ωB97M-V_eV": 4.76}, {"dissociative attachment": "e⁻ + LaBr2(NH2) → LaBr(NH2) + Br⁻", "eV": {"ωB97M-V": 1.55, "PBE0-D3(BJ)": 1.46, "r²SCAN-D4": 1.44, "B2GP-PLYP-D3(BJ)": 1.51, "CCSD(T)": 1.46}, "agreement": "They agree on its sign, and span 0.11 eV (7% of ωB97M-V's).", "of_which_eV": {"zero-point": -0.03, "spin–orbit": 0.0}, "dissociation_energy_of_LaBr2(NH2)⁻_into_these_in_ωB97M-V_eV": 2.52}, {"ion pair": "e⁻ + LaBr2(NH2) → LaBr(NH2)⁺ + Br⁻ + e⁻", "eV": {"ωB97M-V": 6.85, "PBE0-D3(BJ)": 6.83, "r²SCAN-D4": 6.78, "B2GP-PLYP-D3(BJ)": 6.91, "CCSD(T)": 6.86}, "agreement": "They agree on its sign, and span 0.13 eV (2% of ωB97M-V's).", "of_which_eV": {"zero-point": 0.0, "spin–orbit": -0.01}}]}, {"parts": [{"species": "LaBr2", "name": "lanthanum dibromide", "spins": {"LaBr2": "doublet", "LaBr2⁺": "singlet", "LaBr2⁻": "singlet"}, "in_ωB97M-V_eV": {"adiabatic ionisation energy": 5.88, "adiabatic electron affinity": 1.41}}, {"species": "NH2", "name": "amino radical", "spins": {"NH2": "doublet", "NH2⁺": "triplet", "NH2⁻": "singlet"}, "in_ωB97M-V_eV": {"adiabatic ionisation energy": 11.11, "adiabatic electron affinity": 0.67}}], "thresholds": [{"bond dissociation energy at 0 K": "LaBr2(NH2) → LaBr2 + NH2", "eV": {"ωB97M-V": 4.35, "PBE0-D3(BJ)": 4.13, "r²SCAN-D4": 4.05, "B2GP-PLYP-D3(BJ)": 4.12, "CCSD(T)": 4.27}, "agreement": "They agree on its sign, and span 0.30 eV (7% of ωB97M-V's).", "of_which_eV": {"zero-point": -0.13, "spin–orbit": 0.0}}, {"dissociative ionisation": "e⁻ + LaBr2(NH2) → LaBr2⁺ + NH2 + 2 e⁻", "eV": {"ωB97M-V": 10.24, "PBE0-D3(BJ)": 10.07, "r²SCAN-D4": 9.99, "B2GP-PLYP-D3(BJ)": 10.07, "CCSD(T)": 10.23}, "agreement": "They agree on its sign, and span 0.25 eV (2% of ωB97M-V's).", "of_which_eV": {"zero-point": -0.13, "spin–orbit": 0.0}, "dissociation_energy_of_LaBr2(NH2)⁺_into_these_in_ωB97M-V_eV": 1.54}, {"dissociative ionisation": "e⁻ + LaBr2(NH2) → LaBr2 + NH2⁺ + 2 e⁻", "eV": {"ωB97M-V": 15.46, "PBE0-D3(BJ)": 15.23, "r²SCAN-D4": 15.13, "B2GP-PLYP-D3(BJ)": 15.2, "CCSD(T)": 15.4}, "agreement": "They agree on its sign, and span 0.33 eV (2% of ωB97M-V's).", "of_which_eV": {"zero-point": -0.2, "spin–orbit": 0.0}, "dissociation_energy_of_LaBr2(NH2)⁺_into_these_in_ωB97M-V_eV": 6.76}, {"dissociative attachment": "e⁻ + LaBr2(NH2) → LaBr2⁻ + NH2", "eV": {"ωB97M-V": 2.94, "PBE0-D3(BJ)": 2.92, "r²SCAN-D4": 2.74, "B2GP-PLYP-D3(BJ)": 2.75, "CCSD(T)": 2.7}, "agreement": "They agree on its sign, and span 0.24 eV (8% of ωB97M-V's).", "of_which_eV": {"zero-point": -0.14, "spin–orbit": -0.01}, "dissociation_energy_of_LaBr2(NH2)⁻_into_these_in_ωB97M-V_eV": 3.91}, {"dissociative attachment": "e⁻ + LaBr2(NH2) → LaBr2 + NH2⁻", "eV": {"ωB97M-V": 3.68, "PBE0-D3(BJ)": 3.59, "r²SCAN-D4": 3.52, "B2GP-PLYP-D3(BJ)": 3.48, "CCSD(T)": 3.55}, "agreement": "They agree on its sign, and span 0.20 eV (5% of ωB97M-V's).", "of_which_eV": {"zero-point": -0.15, "spin–orbit": 0.0}, "dissociation_energy_of_LaBr2(NH2)⁻_into_these_in_ωB97M-V_eV": 4.65}, {"ion pair": "e⁻ + LaBr2(NH2) → LaBr2⁺ + NH2⁻ + e⁻", "eV": {"ωB97M-V": 9.57, "PBE0-D3(BJ)": 9.53, "r²SCAN-D4": 9.46, "B2GP-PLYP-D3(BJ)": 9.42, "CCSD(T)": 9.51}, "agreement": "They agree on its sign, and span 0.15 eV (2% of ωB97M-V's).", "of_which_eV": {"zero-point": -0.14, "spin–orbit": 0.0}}]}], "notes": ["In ωB97M-V the lowest dissociative ionisation here is e⁻ + LaBr2(NH2) → LaBr(NH2)⁺ + Br + 2 e⁻, at 10.08 eV. Another is lower in PBE0-D3(BJ), r²SCAN-D4 and B2GP-PLYP-D3(BJ).", "In ωB97M-V the lowest dissociative attachment here is e⁻ + LaBr2(NH2) → LaBr(NH2) + Br⁻, at 1.55 eV. It's the lowest in the other methods too."]}, "structures": [{"species": "LaBr2(NH2)", "spin": "singlet", "in_ωB97X-D3(BJ)": {"parts": [{"part": "La", "count": 1, "Hirshfeld_charge_e": 0.92}, {"part": "Br", "count": 2, "distances_Å": {"La–Br": 2.764}, "Hirshfeld_charge_e": -0.33}, {"part": "NH2", "count": 1, "distances_Å": {"La–N": 2.254}, "Hirshfeld_charge_e": -0.26}], "angles_degrees": {"Br–La–Br": [128], "Br–La–N": [116]}, "zero_point_energy_eV": 0.689, "harmonic_wavenumbers_cm⁻¹": "16 47 88 211 249 332 391 539 552 1553 3529 3614", "atoms_Å": "La 0.000 0.000 0.000; Br 0.236 -2.754 -0.028; Br 0.215 1.756 -2.125; N -0.368 0.930 2.020; H -0.472 1.919 2.224; H -0.455 0.440 2.904"}}, {"species": "LaBr2(NH2)⁺", "spin": "doublet", "⟨S²⟩_in_ωB97M-V": 0.76, "starts_relaxed": {"by the learned potential": 22, "by DFT": 7}, "in_ωB97X-D3(BJ)": {"parts": [{"part": "La", "count": 1, "Hirshfeld_charge_e": 1.12, "Hirshfeld_spin": 0.0}, {"part": "Br", "count": 1, "distances_Å": {"La–Br": 2.648}, "Hirshfeld_charge_e": -0.18, "Hirshfeld_spin": 0.0}, {"part": "Br", "count": 1, "distances_Å": {"La–Br": 2.69}, "Hirshfeld_charge_e": -0.14, "Hirshfeld_spin": 0.18}, {"part": "NH2", "count": 1, "distances_Å": {"La–N": 2.491}, "Hirshfeld_charge_e": 0.19, "Hirshfeld_spin": 0.82}], "angles_degrees": {"Br–La–Br": [109], "Br–La–N": [69, 98]}, "zero_point_energy_eV": 0.687, "harmonic_wavenumbers_cm⁻¹": "45 55 88 245 274 313 344 477 671 1557 3464 3551", "atoms_Å": "La 0.000 0.000 0.000; Br 1.376 -2.212 0.476; Br 1.729 1.984 -0.557; N 0.626 1.262 2.055; H 0.381 2.214 2.332; H 1.489 1.022 2.549"}}, {"species": "LaBr2(NH2)⁻", "spin": "doublet", "⟨S²⟩_in_ωB97M-V": 0.75, "starts_relaxed": {"by the learned potential": 22, "by DFT": 7}, "in_ωB97X-D3(BJ)": {"parts": [{"part": "La", "count": 1, "Hirshfeld_charge_e": 0.19, "Hirshfeld_spin": 0.95}, {"part": "Br", "count": 2, "distances_Å": {"La–Br": 2.834}, "Hirshfeld_charge_e": -0.42, "Hirshfeld_spin": 0.02}, {"part": "NH2", "count": 1, "distances_Å": {"La–N": 2.307}, "Hirshfeld_charge_e": -0.35, "Hirshfeld_spin": 0.02}], "angles_degrees": {"Br–La–Br": [121], "Br–La–N": [109, 110]}, "zero_point_energy_eV": 0.657, "harmonic_wavenumbers_cm⁻¹": "39 54 72 149 183 209 344 378 475 1540 3529 3618", "atoms_Å": "La 0.000 0.000 0.000; Br -0.502 -2.786 -0.111; Br -0.494 1.676 -2.232; N -0.989 0.872 1.894; H -1.280 1.828 2.063; H -1.231 0.340 2.723"}}], "run_times": ["ωB97X-D3(BJ) relaxations of a neutral species, with its vibrations, and its single points in four functionals and with spin–orbit coupling, and its ions at that structure, its Hartree–Fock orbitals and its dipole in small fields, in PySCF (6 atoms): 393 s on 8 vCPUs (Intel Xeon).", "CCSD(T) in a quadruple-zeta basis, in PySCF, 12 runs (3 to 6 atoms): 62 to 1,953 s each on 8 vCPUs (AMD EPYC, Intel Xeon).", "search over the ions' shapes, conformers and spins, with the learned potential OrbMol-v2, 4 runs (3 to 6 atoms): 16 to 31 s each on 4 vCPUs (AMD EPYC).", "ωB97X-D3(BJ) relaxations of a cation, with its vibrations, and its single points in four functionals and with spin–orbit coupling, in PySCF (6 atoms): 1,235 s on 8 vCPUs (AMD EPYC).", "ωB97X-D3(BJ) relaxations of an anion, with its vibrations, and its single points in four functionals and with spin–orbit coupling, in PySCF (6 atoms): 1,081 s on 8 vCPUs (AMD EPYC).", "search over shapes, conformers and spins, with the learned potential OrbMol-v2 (5 atoms): 16 s on 4 vCPUs (AMD EPYC).", "ωB97X-D3(BJ) relaxations of a neutral species, with its vibrations, and its single points in four functionals and with spin–orbit coupling, and its ions at that structure, its Hartree–Fock orbitals and its dipole in small fields, in PySCF, 4 runs (1 to 5 atoms): 18 to 941 s each on 4 vCPUs (AMD EPYC).", "ωB97X-D3(BJ) relaxations of a cation, with its vibrations, and its single points in four functionals and with spin–orbit coupling, in PySCF, 4 runs (1 to 5 atoms): 17 to 405 s each on 4 vCPUs (AMD EPYC, Intel Xeon).", "ωB97X-D3(BJ) relaxations of an anion, with its vibrations, and its single points in four functionals and with spin–orbit coupling, in PySCF, 4 runs (1 to 5 atoms): 22 to 998 s each on 4 vCPUs (AMD EPYC, Intel Xeon).", "CCSD(T) in a quadruple-zeta basis, in PySCF, 6 runs (1 to 3 atoms): 9 to 16 s each on 4 vCPUs (AMD EPYC)."]}